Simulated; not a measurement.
{"property": "how strain changes a point defect's energies", "host": "fcc Au", "formula": "Au", "defect": "Mo on a site of Au", "symbol": "Mo_Au", "method": "Plane-wave PAW DFT, in a supercell of 108 sites with 6×6×6 k-points, Methfessel–Paxton smearing of 0.2 eV and the defect's own symmetry, at 0 K and without vibrations, dispersion or spin–orbit coupling. It started on that site and was rattled and relaxed, and no other site was searched. PBEsol relaxed the atoms to 0.005 eV/Å without strain, and to 0.01 at each strain of the series. r²SCAN and RPBE each moved the atoms again, without strain. Each method has its own lattice and elastic constants, and its cutoff's middle is 390 eV in PBEsol, 450 eV in r²SCAN and 390 eV in RPBE. Each relaxed cell was searched for lower electronic states of that symmetry. A strained one starts from the unstrained structure and magnetic order, so another form may come lower under strain. Dipoles come from the stress less the perfect supercell's, averaged over the defect's own symmetry.", "known_error": "On about 4×4×4 k-points the main method (PBEsol, or RPBE in Fe, Co and Ni) missed 63 measured volumes of solutes and vacancies in elemental metals by just over 25% of their mean size on average, with every clear sign right, which narrowly fails a mark that was set beforehand. It was worst in iron and for both vacancies that were checked, whose contractions came out about twice the measured ones. No compound was checked. The series' departures from straight lines depend on the k-mesh, and are unsure.", "definitions": "Strain and stress are positive in tension. The conventional cell's a lies along x and its b in the plane of x and y, and tensors are listed as xx, yy, zz, yz, xz and xy. The elastic dipole is minus the formation energy's slope in the strain, with the atoms' chemical potentials fixed. The relaxation volume is that energy's slope in the pressure, where 1 Å³ is 6.24 meV/GPa. It's the crystal's change of volume at a fixed number of sites. An atom's listed neighbours are only its nearest, and may leave out bonds that are over about a tenth longer. Under biaxial strain the crystal is a film on the named plane with a free face, and under uniaxial stress a bar along the named direction with free sides, both by linear elasticity.", "notes": ["In PBEsol the search for lower electronic states lowered the defect by 0.05 eV, and the values are for that lower state."], "host_crystal": {"space_group": "Fm-3m", "a_b_c_Å": {"PBEsol": [4.083, 4.083, 4.083], "r²SCAN": [4.124, 4.124, 4.124], "RPBE": [4.198, 4.198, 4.198]}, "volume_per_atom_Å3": {"PBEsol": 17.01, "r²SCAN": 17.54, "RPBE": 18.5}, "bulk_modulus_GPa": {"PBEsol": 175, "r²SCAN": 154, "RPBE": 121}, "elastic_constants_in_PBEsol_GPa": {"C11": 193, "C12": 166, "C44": 34}}, "structure_in_PBEsol": {"point_group_within_0.04_Å": "m-3m", "in_words": "One Mo has 12 Au at 2.85 Å, and lies on a site of Au, which in the perfect crystal has 12 neighbours at a mean 2.89 Å. The largest moments, in μB, are 1.57 on Mo.", "nearest_atoms_Å": ["Mo 0.00 0.00 0.00", "Au 2.02 2.02 0.00", "Au 2.02 0.00 2.02", "Au 2.02 0.00 -2.02", "Au -2.02 2.02 0.00", "Au -2.02 -2.02 0.00", "Au 0.00 -2.02 -2.02", "Au -2.02 0.00 2.02", "Au 0.00 2.02 2.02", "Au 0.00 -2.02 2.02", "Au 2.02 -2.02 0.00", "Au -2.02 0.00 -2.02", "Au 0.00 2.02 -2.02"]}, "change_in_the_cell's_moment_μB": {"PBEsol": 2.5, "r²SCAN": 3.4, "RPBE": 3.1}, "guest's_moment_μB": {"PBEsol": 1.6, "r²SCAN": 2.5, "RPBE": 2.2}, "Bader_charges_and_volumes_in_PBEsol": "Mo +1.03 e and 13.9 Å³", "elastic_dipole_eV": {"PBEsol": [-0.8, -0.8, -0.8, 0.0, 0.0, 0.0], "r²SCAN": [0.3, 0.3, 0.3, 0.0, 0.0, 0.0], "RPBE": [-0.6, -0.6, -0.6, 0.0, 0.0, 0.0]}, "relaxation_volume_Å3": {"PBEsol": -0.7, "r²SCAN": 0.3, "RPBE": -0.8}, "slopes_of_the_formation_energy": {"meV_per_%_of_biaxial_strain": {"(1 1 1)": {"PBEsol": 5, "r²SCAN": -2, "RPBE": 4}}, "meV_per_%_of_strain_under_uniaxial_stress": {"[1 0 0]": {"PBEsol": 1, "r²SCAN": 0, "RPBE": 0}}}, "agreement_of_the_methods": "Each of the defect's volumes and slopes has 3 methods. Of the 1 that aren't close to zero, they differ on the sign of 1 (the volume of the defect), and their range is a median 136% of the largest size.", "series_in_PBEsol": {"hydrostatic_pressure": {"volume_change_%": [-1.5, 0.0, 1.5], "pressure_GPa": [2.75, 0.0, -2.5], "defect": {"change_in_formation_energy_meV": [-13, 0, 11], "mean_distance_from_Mo_to_its_12_nearest_Au_Å": [2.841, 2.854, 2.867]}}, "biaxial_strain_on_(1 1 1)": {"strain_%": [-2.0, -1.0, 0.0, 1.0, 2.0], "stress_GPa": [-4.1, -1.83, 0.0, 1.45, 2.59], "volume_change_per_unit_strain": 0.62, "defect": {"change_in_formation_energy_meV": [-53, -23, 0, -10, -17], "mean_distance_from_Mo_to_its_12_nearest_Au_Å": [2.841, 2.848, 2.854, 2.859, 2.863]}}, "uniaxial_stress_along_[1 0 0]": {"strain_%": [-1.0, 0.0, 1.0], "stress_GPa": [-0.35, 0.0, 0.42], "volume_change_per_unit_strain": 0.07, "defect": {"change_in_formation_energy_meV": [-3, 0, -4], "mean_distance_from_Mo_to_its_12_nearest_Au_Å": [2.853, 2.854, 2.855]}}}, "run_times": ["PBEsol relaxation, in the DFT code (108 atoms): 95 s on 32 vCPUs (Intel Xeon).", "PBEsol relaxation and search for lower states of the perfect supercell, in the DFT code (108 atoms): 96 s on 32 vCPUs (Intel Xeon).", "PBEsol relaxation and search for lower states, in the DFT code (108 atoms): 632 s on 32 vCPUs (Intel Xeon).", "PBEsol relaxations and searches for lower states under strain of the perfect supercell, in the DFT code, 3 runs (108 atoms): 174 to 736 s each on 32 vCPUs (AMD EPYC).", "PBEsol relaxations and searches for lower states under strain, in the DFT code, 3 runs (108 atoms): 646 to 2,647 s each on 32 vCPUs (AMD EPYC 9755, Intel Xeon).", "r²SCAN relaxation and search for lower states of the perfect supercell, in the DFT code (108 atoms): 199 s on 32 vCPUs (AMD EPYC).", "r²SCAN relaxation and search for lower states, in the DFT code (108 atoms): 529 s on 32 vCPUs (Intel Xeon).", "RPBE relaxation and search for lower states of the perfect supercell, in the DFT code (108 atoms): 80 s on 32 vCPUs (AMD EPYC).", "RPBE relaxation and search for lower states, in the DFT code (108 atoms): 442 s on 32 vCPUs (AMD EPYC 9755)."]}